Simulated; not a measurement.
{"material": "amorphous SiO₂/largely crystalline HfO₂ with an oxide layer of 50% Ac and 50% Tl, at 3.6×10¹⁴ cations/cm²", "family": "thinner and thicker dipole layers between amorphous silica and largely crystalline hafnia", "design": {"dopant": "Ac", "codopant": "Tl", "share": 50, "cations": 4}, "added_cations_1e14_per_cm2": {"Ac": 1.81, "Tl": 1.81}, "method": "Learned potentials made this structure. NEP89 quenched the two films, and PET-MAD relaxed them, and then, with every mass set to 25 u, melted the middle of the stack at 5000 K, held it at 3200 K for 4.5 ps, cooled it to 1400 K in 9 ps and then to 100 K, and relaxed it. r²SCAN at 500 eV (PAW, Γ point, dipole correction) then relaxed it for up to 12 steps, towards 0.12 eV/Å. Atoms tagged 0 stayed where the potentials put them, and those tagged 2 moved as one body. The undoped stacks' and crystalline oxides' values were calculated beforehand in the DFT code, with the same PAW files. A threshold shift is the vacuum step of a blank, which is the same stack with a layer of HfO₂, less this stack's. The blank's layer has as many cations as this one. What HSE06 adds to the blank is taken from a blank with eight. No cell was tested for whether bonds still join the silica to the hafnia.", "check_against_measurements": "At this dose the method failed its check. With La, Al and Y, mean shifts from the blank were 0.165 V off, where predicting no shift gives 0.166, though the three came out in the measured order. From the stack with no layer, which wasn't the check's zero, they were 0.05 V off. The measured values were interpolated or scaled from other doses, and the other elements and quantities are unchecked at this one. No measured shift was compared for Ac. No measured shift was compared for Tl.", "limits": "There is no silicon channel, gate metal or fixed charge, and the layer was put at the interface by hand. The potentials have no explicit long-range electrostatics. PET-MAD's energies favour large dipoles more than r²SCAN's do, so it probably exaggerates differences between layers. The slab's free faces can set its gap. The melt's height is fixed by an assumed volume for each oxide, which the added thickness mostly repeats.", "note": "This is one small glass. Its step scatters from glass to glass by 0.6 to 1.2 V, depending on the layer, so only the mean of many is a prediction. A state's shares are as the DFT code divides it among the atoms, and another division would give other shares.", "zero_of_the_shifts": "The blank only adds HfO₂ to HfO₂, which should shift nothing, yet its vacuum step lies 0.21 ± 0.05 V from that of the stack with no layer, for an unknown cause. So the zero of these shifts is unsure by about that much, and those from the blank were mostly more negative than the measured ones.", "threshold_shift_of_all_cells_V": {"mean": -0.551, "standard_error": 0.073, "cells": 127, "mean_from_the_stack_with_no_layer": -0.332}, "r2SCAN": {"vacuum_step_hafnia_less_silica_eV": -0.713, "slab_gap_eV": 3.99, "highest_filled_state_shares": {"O": 0.87, "Si": 0.02, "Hf": 0.01, "Ac": 0.01, "Tl": 0.1}, "lowest_empty_state_shares": {"O": 0.41, "Si": 0.01, "Hf": 0.21, "Ac": 0.03, "Tl": 0.33}, "threshold_shift_V": -0.246, "largest_force_left_eV_per_angstrom": 1.167, "dopants": {"Ac": {"effective_coordination_number": 5.95, "oxygen_bond_angstrom": 2.548, "share_of_its_oxygens_on_Si": 0.69, "share_of_its_oxygens_on_Hf": 0.54}, "Tl": {"effective_coordination_number": 2.24, "oxygen_bond_angstrom": 2.609, "share_of_its_oxygens_on_Si": 1.0, "share_of_its_oxygens_on_Hf": 0.33}}, "Si_O_Si_bridges": 43, "oxygens_on_one_Si": 10, "O_O_bonds": 0}, "structure_from_the_learned_potentials": {"cell_angstrom": [10.5, 10.5, 28.0], "elements": "O O O Si O O Si Si O O O O O O Si O O Si Si O O O Si O O Si Si Si Si O O O Si Si O O O O O O O O O Si O Si O O O O O O Si Si Si O Si O Si O Si O O Si O Si Si O O O O O O O Hf O O O Hf O O O Hf O O O O Hf Hf Hf O Hf Hf Hf O Hf Hf O Hf O Hf Hf O O O Hf Hf O O O O O Hf O O O Hf O O O Hf Hf O Hf O Hf Hf O O O O O O O O O Hf O O O O O O O Ac Ac O Tl O O O Tl", "tags": "00101011101100111000011000001111010101111000110011001100011111110000110021212221121112122211212111211121221221111212221222212111111222112222121211111111", "positions_angstrom": [[1.993, 1.491, 8.918], [4.124, 2.274, 7.521], [4.795, 1.574, 14.997], [9.264, 4.665, 5.997], [8.8, 9.096, 10.287], [5.684, 2.677, 5.49], [4.81, 9.667, 9.543], [4.571, 2.011, 10.895], [7.844, 0.881, 10.104], [8.797, 4.752, 7.551], [9.437, 10.15, 16.821], [1.001, 5.764, 9.842], [2.145, 7.383, 7.981], [10.11, 0.345, 8.673], [6.535, 5.607, 10.58], [0.277, 6.252, 12.505], [3.694, 3.047, 9.946], [0.971, 0.713, 7.91], [4.201, 2.12, 5.915], [4.209, 0.537, 5.553], [8.827, 8.846, 6.006], [3.124, 10.168, 13.906], [8.69, 10.339, 9.252], [0.707, 1.694, 6.628], [6.186, 9.282, 5.986], [2.077, 8.446, 6.748], [9.853, 7.606, 6.316], [4.667, 9.713, 6.374], [4.303, 0.725, 13.709], [4.676, 7.995, 12.58], [8.549, 2.157, 12.244], [6.683, 4.775, 9.167], [0.854, 7.152, 8.946], [7.758, 2.259, 10.876], [7.365, 2.613, 7.62], [6.829, 4.876, 11.965], [4.688, 10.034, 7.962], [3.764, 8.53, 10.069], [0.313, 8.778, 15.209], [0.827, 8.057, 10.322], [4.07, 1.937, 12.484], [10.065, 7.369, 7.942], [2.804, 2.816, 5.342], [7.881, 3.848, 8.538], [5.622, 10.442, 13.091], [8.981, 2.086, 13.843], [1.689, 9.894, 7.353], [1.978, 3.761, 7.619], [0.901, 0.793, 15.773], [5.006, 6.228, 10.599], [3.549, 8.567, 6.073], [7.71, 10.076, 8.01], [5.873, 8.861, 13.354], [1.104, 6.693, 11.247], [2.926, 2.761, 8.488], [8.186, 3.61, 5.324], [1.425, 3.113, 6.234], [6.206, 9.069, 10.099], [7.467, 8.396, 10.875], [7.238, 8.492, 12.51], [4.065, 7.387, 11.183], [7.683, 2.509, 14.646], [6.129, 2.5, 11.041], [10.236, 10.301, 15.295], [9.304, 6.249, 5.58], [7.235, 2.443, 5.998], [7.643, 9.903, 6.399], [7.726, 0.898, 5.707], [8.569, 3.291, 9.896], [4.477, 0.544, 10.291], [0.268, 4.088, 5.663], [0.856, 7.983, 5.765], [8.281, 4.963, 22.624], [1.251, 6.603, 16.863], [1.737, 3.21, 22.248], [9.342, 0.461, 14.144], [8.279, 1.463, 22.62], [0.266, 10.211, 20.863], [9.652, 8.46, 21.149], [4.173, 1.43, 18.969], [9.306, 3.322, 17.11], [0.264, 3.212, 20.861], [5.461, 8.537, 17.13], [2.665, 6.812, 11.794], [6.502, 3.222, 16.935], [2.989, 10.218, 20.665], [4.127, 8.466, 19.004], [1.738, 10.211, 22.25], [1.738, 6.709, 22.244], [6.989, 6.71, 22.252], [6.593, 10.274, 16.902], [2.738, 3.28, 18.546], [4.404, 8.463, 21.146], [2.905, 10.236, 18.597], [3.032, 8.463, 22.616], [7.953, 10.256, 18.481], [7.821, 6.689, 18.581], [6.403, 6.718, 17.083], [6.985, 3.21, 22.249], [9.377, 1.401, 18.947], [7.871, 3.212, 18.546], [0.089, 4.976, 17.502], [0.589, 1.462, 22.676], [1.583, 8.68, 18.307], [3.032, 4.96, 22.614], [9.652, 1.461, 21.149], [0.143, 1.771, 17.323], [5.841, 8.464, 22.676], [5.514, 3.21, 20.858], [5.552, 8.475, 14.893], [6.826, 1.459, 18.708], [6.842, 8.537, 18.727], [5.328, 1.477, 17.128], [2.99, 6.712, 20.66], [1.311, 3.391, 17.053], [5.516, 6.712, 20.862], [4.399, 1.46, 21.149], [0.591, 4.964, 22.674], [9.346, 4.991, 19.071], [8.24, 10.211, 20.665], [6.987, 10.211, 22.248], [9.65, 4.961, 21.149], [8.282, 8.461, 22.622], [5.348, 4.898, 17.138], [0.591, 8.458, 22.675], [2.746, 6.802, 18.467], [10.446, 8.184, 17.218], [4.978, 5.146, 15.238], [1.574, 5.067, 18.877], [9.206, 6.586, 17.044], [6.816, 4.925, 18.791], [8.238, 6.711, 20.666], [0.266, 6.71, 20.854], [5.84, 4.961, 22.673], [4.013, 10.179, 16.959], [1.646, 1.382, 18.594], [4.403, 4.961, 21.144], [5.838, 1.46, 22.675], [2.985, 3.206, 20.661], [3.031, 1.462, 22.624], [4.068, 5.129, 18.83], [8.236, 3.214, 20.664], [9.367, 8.466, 18.935], [5.518, 10.212, 20.856], [5.858, 3.61, 13.817], [2.897, 7.98, 14.651], [7.583, 6.852, 10.462], [1.039, 3.436, 12.182], [4.03, 3.179, 17.101], [10.226, 3.063, 14.05], [3.793, 7.234, 16.789], [8.832, 5.793, 13.755]]}, "structure_after_r2SCAN": {"cell_angstrom": [10.5, 10.5, 28.0], "elements": "O O O Si O O Si Si O O O O O O Si O O Si Si O O O Si O O Si Si Si Si O O O Si Si O O O O O O O O O Si O Si O O O O O O Si Si Si O Si O Si O Si O O Si O Si Si O O O O O O O Hf O O O Hf O O O Hf O O O O Hf Hf Hf O Hf Hf Hf O Hf Hf O Hf O Hf Hf O O O Hf Hf O O O O O Hf O O O Hf O O O Hf Hf O Hf O Hf Hf O O O O O O O O O Hf O O O O O O O Ac Ac O Tl O O O Tl", "tags": "00101011101100111000011000001111010101111000110011001100011111110000110021212221121112122211212111211121221221111212221222212111111222112222121211111111", "positions_angstrom": [[1.993, 1.491, 8.918], [4.124, 2.274, 7.521], [4.594, 1.821, 14.779], [9.264, 4.665, 5.997], [8.796, 9.053, 10.21], [5.684, 2.677, 5.49], [4.775, 9.733, 9.536], [4.579, 2.102, 10.803], [7.994, 0.886, 10.26], [8.797, 4.752, 7.551], [9.442, 10.691, 16.458], [1.042, 5.729, 9.789], [2.145, 7.383, 7.981], [10.11, 0.345, 8.673], [6.438, 5.663, 10.481], [0.372, 6.062, 12.503], [3.691, 3.146, 9.891], [0.971, 0.713, 7.91], [4.201, 2.12, 5.915], [4.209, 0.537, 5.553], [8.827, 8.846, 6.006], [3.11, 10.233, 13.675], [8.697, 10.353, 9.258], [0.707, 1.694, 6.628], [6.186, 9.282, 5.986], [2.077, 8.446, 6.748], [9.853, 7.606, 6.316], [4.667, 9.713, 6.374], [4.223, 0.85, 13.529], [4.756, 8.066, 12.409], [8.504, 2.623, 12.238], [6.674, 4.789, 9.114], [0.854, 7.152, 8.946], [7.772, 2.34, 10.862], [7.365, 2.613, 7.62], [6.613, 4.964, 11.899], [4.688, 10.034, 7.962], [3.689, 8.625, 10.02], [0.308, 9.172, 14.917], [0.793, 7.993, 10.366], [4.024, 2.099, 12.349], [10.065, 7.369, 7.942], [2.804, 2.816, 5.342], [7.881, 3.848, 8.538], [5.591, 10.639, 12.893], [8.674, 2.217, 13.847], [1.689, 9.894, 7.353], [1.978, 3.761, 7.619], [0.906, 1.26, 15.333], [4.925, 6.301, 10.364], [3.549, 8.567, 6.073], [7.71, 10.076, 8.01], [5.846, 9.07, 13.197], [1.138, 6.593, 11.22], [2.926, 2.761, 8.488], [8.186, 3.61, 5.324], [1.425, 3.113, 6.234], [6.174, 9.141, 10.084], [7.441, 8.446, 10.834], [7.259, 8.654, 12.459], [4.054, 7.45, 11.066], [7.277, 2.374, 14.555], [6.145, 2.537, 10.886], [10.282, 10.69, 14.933], [9.304, 6.249, 5.58], [7.235, 2.443, 5.998], [7.643, 9.903, 6.399], [7.726, 0.898, 5.707], [8.606, 3.308, 9.85], [4.435, 0.627, 10.229], [0.268, 4.088, 5.663], [0.856, 7.983, 5.765], [8.124, 5.578, 22.265], [1.212, 7.136, 16.551], [1.58, 3.826, 21.889], [9.254, 0.647, 13.791], [8.122, 2.079, 22.26], [0.108, 10.827, 20.503], [9.495, 9.076, 20.79], [3.991, 2.049, 18.633], [9.137, 4.009, 16.787], [0.106, 3.828, 20.501], [5.38, 9.109, 16.89], [2.708, 6.813, 11.745], [6.321, 3.935, 16.497], [2.831, 10.833, 20.305], [3.994, 9.058, 18.691], [1.581, 10.826, 21.891], [1.581, 7.325, 21.884], [6.831, 7.326, 21.892], [6.532, 10.802, 16.588], [2.592, 3.803, 18.159], [4.247, 9.078, 20.787], [2.736, 10.826, 18.249], [2.875, 9.078, 22.257], [7.898, 10.85, 18.108], [7.725, 7.266, 18.225], [6.37, 7.28, 16.71], [6.828, 3.826, 21.889], [9.264, 2.013, 18.496], [7.686, 3.851, 18.161], [-0.026, 5.564, 17.202], [0.432, 2.077, 22.317], [1.482, 9.21, 18.033], [2.875, 5.576, 22.255], [9.494, 2.076, 20.789], [-0.025, 2.407, 16.737], [5.684, 9.08, 22.317], [5.357, 3.825, 20.499], [5.461, 8.784, 14.729], [6.694, 2.075, 18.312], [6.745, 9.107, 18.424], [5.206, 2.021, 16.811], [2.833, 7.328, 20.301], [1.182, 4.015, 16.619], [5.359, 7.328, 20.502], [4.242, 2.076, 20.789], [0.434, 5.579, 22.315], [9.178, 5.621, 18.736], [8.082, 10.827, 20.306], [6.83, 10.827, 21.889], [9.493, 5.577, 20.79], [8.125, 9.076, 22.263], [5.125, 5.616, 16.816], [0.434, 9.074, 22.316], [2.597, 7.347, 18.205], [10.39, 8.739, 16.894], [4.544, 5.776, 14.864], [1.417, 5.598, 18.585], [9.143, 7.165, 16.697], [6.637, 5.544, 18.466], [8.081, 7.327, 20.307], [0.109, 7.326, 20.495], [5.683, 5.576, 22.314], [3.966, 10.731, 16.73], [1.47, 1.948, 18.054], [4.246, 5.576, 20.785], [5.681, 2.076, 22.316], [2.828, 3.822, 20.302], [2.874, 2.078, 22.265], [3.917, 5.642, 18.534], [8.079, 3.83, 20.305], [9.249, 9.077, 18.58], [5.361, 10.828, 20.496], [5.589, 3.889, 13.792], [2.996, 7.837, 14.387], [7.507, 6.893, 10.449], [1.23, 3.466, 12.97], [3.894, 3.734, 16.716], [9.849, 3.183, 14.481], [3.827, 7.575, 16.659], [8.686, 5.876, 13.571]]}, "run_times": ["melt and quench of 2 cells with the learned potential PET-MAD, 64 runs (152 atoms): 2,760 to 8,044 s each on 4 vCPUs (AMD EPYC).", "r²SCAN relaxation, 127 runs (152 atoms): 263 to 1,882 s each on 16 vCPUs (AMD EPYC, Intel Xeon).", "HSE06 single point, 4 runs (152 atoms): 665 to 1,235 s each on 16 vCPUs (AMD EPYC, Intel Xeon)."]}